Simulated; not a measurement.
{"formula": "Au2PuCl6", "space_group": "C2/c", "property": "band gap", "method": {"name": "HSE06, without phonons or spin–orbit coupling", "program": "dft", "known_error": "We have no test on such magnets, and in our tests on four magnetic dioxides of actinides HSE06 missed the measured gap by 0.3 eV on average."}, "notes": ["The least direct gap is taken within one spin.", "HSE06's band edges were sought on its k-mesh, at points where the ground state's bands lie at or near their edges, and where its own levels pointed to a narrower gap. So a place that symmetry doesn't fix is usually taken from those bands, and is only rough.", "HSE06 with spin–orbit coupling isn't set up here for magnets.", "Spin–orbit coupling, which is left out, splits a partly filled f shell, and may change this gap markedly.", "Coordinates of k are in the reciprocal axes of the conventional cell.", "The remaining notes are on the crystal's structure and ground state.", "A partly filled 5f shell has several states in r²SCAN, and a calculation can end in one that is up to 0.1 eV per atom above the lowest, with another gap and another ranking of the magnetic orders.", "r²SCAN puts the filled 5f levels of plutonium too high and the empty ones too low, which can close a gap, and then makes its magnetic order unreliable.", "Without a U, r²SCAN+rVV10 can turn an insulating oxide or halide with moments into a metal.", "r²SCAN+rVV10 can give a metal moments that are too large, or that the real one lacks, and can choose the wrong order."], "caution": "Some of these results are doubtful; see the notes after them.", "values": {"band_gap_eV": 0.31, "gap_type": "indirect", "valence_top_at": "zone-boundary point k = (1, 0, 0)", "conduction_bottom_at": "Γ", "least_direct_gap_eV": 0.34, "least_direct_gap_at": "near k = (0, 0.78, 0)", "band_gap_with_spin_orbit_eV": null}, "structure": {"cell": {"a": 12.509, "b": 12.362, "c": 6.376, "beta": 98.13}, "sites": [["Au", "8f", 0.1181, 0.0016, 0.3356], ["Pu", "4e", 0, 0.3921, 0.25], ["Cl", "8f", 0.1171, 0.4381, 0.6248], ["Cl", "8f", 0.1255, 0.2617, 0.1111], ["Cl", "8f", 0.1263, 0.1347, 0.5915]], "relaxed_in": "r²SCAN+rVV10", "starting_structure": "a calculated one from the Alexandria database"}, "ground_state": {"method": "r²SCAN+rVV10", "program": "dft", "energy_above_hull_meV_per_atom": 77, "band_gap_eV": 0.0, "band_gap_with_spin_orbit_eV": 0.0, "magnetic_order": "ferromagnetic", "kind_of_order_is_decided_in_this_method": false}, "notes_on_the_results": {"notes": ["Both edges belong to the majority spin.", "HSE06's state is the lower of two that were found with the d or f orbitals filled differently, by 5 meV per atom.", "The remaining notes are on the crystal's structure and ground state.", "The crystal's relaxation moved far from the starting structure.", "The ground state's moments on plutonium are the spins alone, without the orbital moments that spin–orbit coupling brings. The real moments on plutonium, and their order, may be quite different, or they may vanish.", "The magnetic order is undecided, since the lowest states are too close to rank with confidence."]}, "run_times": {"this_property": ["HSE06 single point with band energies, 4 runs (18 atoms, 36 k-points, spin-polarised): from 30 min (bands at 5 k-points) to 1.8 h (bands at 7 k-points) on 32 vCPUs (Intel Xeon), summing to 5.0 h.", "PBEsol+U single point, 2 runs (18 atoms, 9 k-points, spin-polarised): 47 to 66 s each on 4 vCPUs (Intel Xeon).", "PBEsol+U search for the lowest filling of the orbitals (18 atoms, 9 k-points, spin-polarised, light settings): 6.3 min on 4 vCPUs (Intel Xeon).", "Together these used 159 vCPU-hours."]}}